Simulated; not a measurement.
{"fragment": "N", "formula": "N", "covered_by": "NH*, 10 in the cell, or 9.8 a nm²", "face": "Ru(0001)", "about": "Part of a network of reactions for the thermal atomic layer deposition of Ru on itself. The slab was cut from the crystal at rev-vdW-DF2's lattice (a = 2.711, c = 4.276 Å), and is 6.4 Å thick, with its lowest 50% of atoms held. In rev-vdW-DF2's tests of this slab with Cl, CO and an adatom, a finer k-mesh than the energies' moved an energy of adsorption by up to 0.01 eV (0.5%), a wider cell (where the site was the same) by 0.01 eV (0.6%), and more held layers by 0.07 eV (3.3%), where the percentages are of those energies' mean size.", "method": "Plane-wave PAW DFT in our DFT code. rev-vdW-DF2 made the structures and vibrations, from starts that learned potentials proposed, and r²SCAN+rVV10, optB88-vdW and RPBE are single points on those structures. optB88-vdW is close kin to rev-vdW-DF2, so their agreement shows little. RPBE has no dispersion, so it binds large fragments too weakly, to the slab and to each other. A star marks what is adsorbed. Energies are electronic, with no zero-point energy unless they say so. PET-MAD ran with D3 dispersion. The slab is Ru64, with its lowest 32 atoms held, in a cell of 1.02 nm² by 22.5 Å, with a dipole correction. Its k-mesh is 2×2 shifted for structures and 3×3 shifted for energies, which are extrapolated from a Gaussian smearing of 0.2 eV. Each energy had a search for lower electronic states. rev-vdW-DF2's also tested for a magnet, and the other methods have spin only where it found one. In a bond or a structure the slab's atoms are marked (s) and the layer's (l), and z is from the slab's highest atom under the layer alone. Atoms count as bonded within 1.22 times the sum of their covalent radii plus 0.1 Å, and hollows of different stacking aren't told apart. Wavenumbers are with the slab held still, so by the reduced mass the stretch of a bond to one of its atoms is too low, by up to about half where that atom is much the lighter. The layer is held still too, so the stretch of a heavy atom's bond to one of its light atoms can be several times too low. The layer's copies are spectators, and whatever the equation names is added to them. Every structure has that same count, which stay whole on the slab but are arranged anew, and its energy is taken against the layer alone, as its own search arranged it, which needn't be the lowest way. What is added can squeeze the spectators into the rest of a small cell, which can cost more than on a wide face at this coverage. Only a metal atom that is added, bare or in a complex, may bond to spectators, and not if one of its ligands is their like. Any other bond to one counts as another species, and so as another step. Whether such a layer would form, or last at a process's temperature, isn't tested here.", "the_layer_alone_in_rev-vdW-DF2": {"copies_by_their_bonds": {"N to 3 Ru": 10}}, "known_errors": ["Against 9 binding energies of H, O and small molecules on Ru, Rh and Ir, derived from measurements, the mean absolute error was 0.33 eV (29% of the mean size) in rev-vdW-DF2, 0.49 (43%) in r²SCAN+rVV10, 0.33 (29%) in optB88-vdW and 0.29 (25%) in RPBE. In rev-vdW-DF2, all of them were too strong. RPBE's error is mostly that of NH₃ and two alkanes, which it binds too weakly or not at all. In rev-vdW-DF2, 7 differences between them of over 0.2 eV (0.61 on average) were 25% off, and 100% had the right sign. So rev-vdW-DF2 missed our pass mark (0.2 eV and 25%, with differences under 50% off and 85% right in sign). Trends between faces are barely tested. No measured case had a halogen, a precursor or a large ligand, or was on Mo or a compound.", "That check is of clean faces. Among spectators only two values were checked, water's binding among O on Ru and CO's barrier to burning among O on Rh (with 0.44 of a layer, against the measured 0.5), and the mean absolute error was 0.18 eV (20% of the mean size) in rev-vdW-DF2, 0.33 (37%) in r²SCAN+rVV10, 0.18 (21%) in optB88-vdW and 0.27 (30%) in RPBE. These are too few for a pass.", "A lower arrangement may exist. A fragment that is no step's reactant has seldom had such a start.", "Of 161 random states and tops on covered faces, a search twice as long from another seed found one lower by over 0.1 eV for 29 (18%), by 1.12 eV at most, and only a higher one for 25. It found one for 1 of the 2 that had none.", "In 14 random cases with no spin in the narrower cells, VASP's r²SCAN+rVV10 gave the saddles' heights over their two ends within 0.008 eV of this program's on average (1.0% of their mean size), and 0.04 eV at worst."], "search": "The learned potential PET-MAD relaxed 56 starts, and then 48 changes to the lowest. Some were set aside, as two spectators came within bonding distance (1 start); it bonded to a spectator (1 start). Another learned potential relaxed the lowest again. DFT relaxed 3 of the proposed structures.", "reaction": "NH3(g) → N* + 1.5 H2(g)", "its_energy_eV": {"covered": {"rev-vdW-DF2": 0.81, "r²SCAN+rVV10": 0.88, "optB88-vdW": 0.85, "RPBE": 1.38, "range": "0.57 eV, 58% of their mean size (0.07 eV without RPBE)", "signs": "agree"}, "clean": {"rev-vdW-DF2": -0.37, "r²SCAN+rVV10": -0.38, "optB88-vdW": -0.38, "RPBE": 0.05}}, "rise_from_the_clean_face_eV": {"rev-vdW-DF2": 1.18, "r²SCAN+rVV10": 1.26, "optB88-vdW": 1.23, "RPBE": 1.32, "range": "0.14 eV, 11% of their mean size (0.08 eV without RPBE)", "signs": "agree"}, "in_rev-vdW-DF2": {"bonded": "N to 3 Ru", "bonded_on_the_clean_face": "N to 3 Ru", "bonds_to_the_slab_Å": {"N1–Ru(s)": [1.96, 1.96, 2.0]}, "bader_charge_e": -0.82, "work_function_eV": {"the_layer_alone": 2.71, "with_it": 2.85}, "wavenumbers_cm-1": "467 514 567", "to_the_nearest_spectators_Å": ["N1–N(l) 2.65", "N1–N(l) 2.77", "N1–N(l) 2.78"], "structure_Å": "N1 0.00 0.00 1.11; Ru(s) -1.32 -0.73 -0.14; Ru(s) 0.00 1.62 -0.06; Ru(s) 1.37 -0.71 -0.11; N(l) -1.38 -2.26 1.11; N(l) 2.77 0.01 1.12; N(l) -1.41 2.40 1.12"}, "run_times": ["a search for a fragment's layers with the learned potential PET-MAD (104 atoms): 1,012 s on 16 vCPUs (AMD EPYC).", "anneals by molecular dynamics, and relaxations with a learned potential, and not DFT (84 atoms): 112 s on one shared H100.", "relaxations with a learned potential, and not DFT, 2 runs (84 to 85 atoms): 1 s each on one shared H100.", "rev-vdW-DF2 relaxation of a slab in our DFT code, 7 runs (84 to 85 atoms): 34 to 59 s each on 16 vCPUs (AMD EPYC).", "rev-vdW-DF2 single point on a slab in our DFT code, with a search for lower electronic states, 3 runs (84 to 85 atoms): 15 to 192 s each on 16 vCPUs (AMD EPYC).", "a search for a fragment's poses with the learned potential PET-MAD (65 atoms): 30 s on 16 vCPUs (AMD EPYC).", "a search for a fragment's poses among spectators with the learned potential PET-MAD (85 atoms): 109 s on 16 vCPUs (AMD EPYC).", "r²SCAN+rVV10 single point on a slab in our DFT code, with a search for lower electronic states, 2 runs (84 to 85 atoms): 114 to 181 s each on 16 vCPUs (AMD EPYC, Intel Xeon).", "optB88-vdW single point on a slab in our DFT code, with a search for lower electronic states, 2 runs (84 to 85 atoms): 33 to 36 s each on 16 vCPUs (AMD EPYC).", "RPBE single point on a slab in our DFT code, with a search for lower electronic states, 2 runs (84 to 85 atoms): 31 s each on 16 vCPUs (AMD EPYC).", "rev-vdW-DF2 force constants of an adsorbate by finite differences in our DFT code (85 atoms): 65 s on 16 vCPUs (AMD EPYC)."]}